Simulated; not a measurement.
{"formula": "CsCdInTe3", "space_group": "C2/c", "property": "the gap and the moments in a hybrid functional", "method": {"name": "a hybrid functional, starting from the crystal as relaxed in r²SCAN+rVV10", "program": "dft", "settings": {"hybrid": "r2SCANh"}, "run_in": "r²SCANh", "as_run": ["The DFT code calculated the crystal as relaxed in r²SCAN+rVV10, with no atom moved, in r²SCANh, which has 10% exact exchange at every range, with the rest of exchange and correlation from r²SCAN."], "in_general": "Bands and any moments are made self-consistent in the hybrid from the ground state's magnetic order, with atoms held and without spin–orbit coupling. The less a crystal screens, the more exact exchange it needs. In our tests against 125 nonmagnetic solids' measured gaps, HSE06 was mostly nearer where PBE0 gave under 5 eV, which averaged 0.5 too wide. PBE0 was nearer above. Beyond 6.5 eV both fell short. The DFT code gives the levels and the moments, and our own scripts find the band edges among them.", "caveats": ["Spin–orbit coupling, which is left out, may narrow this gap. In our tests on 257 tellurides, pooled over methods from PBE and r²SCAN to hybrids and G₀W₀, it took 0.2 eV off the gap in the median, and up to 0.6."]}, "notes": ["The DFT code calculated the crystal as relaxed in r²SCAN+rVV10, with no atom moved, in r²SCANh, which has 10% exact exchange at every range, with the rest of exchange and correlation from r²SCAN."], "structure": {"cell": {"a": 12.591, "b": 12.591, "c": 24.51, "beta": 97.37}, "sites": [["Cs", "8f", 0.0814, 0.312, 0.0769], ["Cs", "8f", 0.1679, 0.0628, 0.4232], ["Cd", "4e", 0, 0.4394, 0.25], ["Cd", "4e", 0, 0.9353, 0.25], ["Cd", "8f", 0.2479, 0.3126, 0.75], ["In", "8f", 0.0321, 0.3127, 0.8785], ["In", "8f", 0.2181, 0.0626, 0.6218], ["Te", "8f", 0.0753, 0.1877, 0.5509], ["Te", "8f", 0.097, 0.0727, 0.1792], ["Te", "8f", 0.1179, 0.4482, 0.6791], ["Te", "8f", 0.1324, 0.3021, 0.3208], ["Te", "8f", 0.1532, 0.1771, 0.8209], ["Te", "8f", 0.1746, 0.4376, 0.9492]], "relaxed_in": "r²SCAN+rVV10", "starting_structure": "a measured one from the Crystallography Open Database"}, "values": {"band_gap_by_r²SCANh_in_eV": 2.25}, "notes_on_the_results": {"notes": ["Band gap (r²SCANh): 2.25 eV, direct, at Γ. Spin–orbit coupling, which is left out, may narrow this gap. In our tests on 257 tellurides, pooled over methods from PBE and r²SCAN to hybrids and G₀W₀, it took 0.2 eV off the gap in the median, and up to 0.6. r²SCAN+rVV10's own gap is 1.73 eV, and direct."]}, "run_times": {"this_calculation": ["r²SCANh single point (48 atoms, 4 k-points): 67 s on 32 vCPUs (Intel Xeon)."]}}